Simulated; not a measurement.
{"series": "The Si vacancy on TiSi2 (C54)", "what_changes": "the face", "about": "These values are gathered from the members' own records, and the series may have further members that aren't given here. A pair of members is compared in the methods that have both. The methods disagree on it if two put it in opposite orders, each by more than any stated margin, and it's otherwise too close to tell if one is within that margin. Signs are counted likewise. A percentage is null where the mean size is within the margin. Agreement between methods doesn't show that they're right.", "quantities": [{"quantity": "its migration barrier in the easiest direction, in eV"}, {"quantity": "its activation energy in the easiest direction, with its effective formation from the bulk at the exact composition, in eV", "methods_and_checks": ["Plane-wave DFT, on the structures of each member's meta-GGA, which began from a learned potential's search. PBEsol and RPBE are single points. A migration barrier is the highest saddle of the lowest route found on which the defect advances without end, over the lowest form that has the same atoms, which needn't lie on that route. The faces are bare and relaxed, and are ideal cuts unless a note says otherwise. A plane's energy here is the mean of an ideal cut's two sides, so a single face of another plane can be lower. This method missed its lab check. The main method differed from 11 measured barriers of a metal's own adatom, on faces of Al, Cu, Ir, Rh and W, by 22% on average (9 too high), and gave no value for 1 more. Our limit for passing is 20%. Vacancies, formation energies and compounds' faces are unchecked."], "agreement": {"margin": 0.05, "all methods": {"on_each_pair's_order": {"agree": 1, "disagree": 0}}, "PBEsol against r²SCAN": {"on_each_pair's_order": {"agree": 1, "disagree": 0}, "mean_difference": -0.035, "mean_absolute_difference_as_percent_of_the_mean_size": 3.3}, "RPBE against r²SCAN": {"on_each_pair's_order": {"agree": 1, "disagree": 0}, "mean_difference": -0.155, "mean_absolute_difference_as_percent_of_the_mean_size": 9.4}}}]}